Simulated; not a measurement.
{"material": "amorphous SiO₂", "defect": "I in place of O", "method": "These results are calculated by density functional theory, in the hybrid HSE06 unless a key names another functional. The film is modelled by 6 periodic cells, with no surface, which were chosen from 12 for a low energy, a wide gap and few dangling bonds. First the learned potential PET-MAD-S 1.6 quenched them from the melt at about 80 K/ps, with springs to keep hot anions from pairing. r²SCAN then aged each by keeping whichever of over 100 local disturbances lowered it, and r²SCAN+rVV10 relaxed it to zero stress. Plain r²SCAN then relaxed its atoms once more. Each site is a random O atom of a cell. The film only relaxes about the defect, and isn't melted or annealed with it, so an impurity that was there during growth may be bonded otherwise. Our plane-wave PAW DFT code relaxed each charge at fixed volume and spin, first in r²SCAN (500 eV) from distorted starts and from the neighbouring charges' structures, and then in HSE06 (450 eV) from the best of those, at the k-point (¼, ¼, ¼), with Γ too for the band edges. Spin–orbit coupling and zero-point motion are left out. Charged cells have Kumagai and Oba's correction, and vertical levels that of Gake et al., both in our own code, with the film's dielectric constants from perturbation theory in r²SCAN, at Γ in one to three of its cells. A carrier that is trapped away from the defect gets a point charge of its own, even in a neutral cell. Where such a neutral has one pair and no spin, the defect's point charge is shifted by the dipole of the ions' moves. With a distant carrier the correction is rough, and can be off by more than the error stated below.", "known_error": "In our tests, mostly on vacancies, H and main-group guests in oxides and nitrides, a site's thermodynamic level in HSE06 moved by 0.05 eV in VASP at the same structures (root mean square), by 0.2 in a cell four times as large, and by 0.2 with 60% more starts, which moved a mean of six sites by 0.1. Most hardly moved, and a few by 1 eV or more. Those starts moved HSE06's vertical levels by 0.4 eV, and formation energies in both HSE06 and r²SCAN by 0.2, apart from two sites in Si₃N₄. Where we compared them, HSE06's gaps of such cells lay from about 1.5 eV under measured ones (SiO₂ and AlN) to about 1 over (Nb₂O₅), so whether a level near an edge is in a real film's gap isn't settled.", "check_against_measurements": "In HSE06, eleven vertical levels in amorphous oxides were 0.9 eV from measured absorption, photoemission and detrapping energies (root mean square), which misses our bar of 0.6, though an absorption also has the attraction that these leave out. The error in a change was 1.2 eV, against 2.1 for predicting none. HSE06's thermodynamic levels in two silicate glasses failed against redox potentials in melts: under 80% of pairs were in order, and changes were worse than predicting none. A melt compensates each charge and these cells don't, and the errors follow the defect's charge, by about 1 eV for each unit.", "warnings": ["Some of these results are doubtful; see the notes after them."], "definitions": "A level is the Fermi level at which two relaxed charges are equal in energy, whatever barrier lies between them. A vertical level keeps the atoms of its first charge, and has no attraction between electron and hole. Each method's edges are its own highest filled and lowest empty levels of the same cell with nothing added. They can be tail states, and they and the film's own traps can lie on the miscoordinated atoms that a fast quench leaves. U is the level at which a charge gains an electron less that at which it loses one. It is given only at sites where every carrier is on or beside the defect, so its mean needn't be the difference of the mean levels. A carrier counts as spread if under about half of it lies in a sphere of 15 atoms' volume. So small a cell can't hold a shallow, hydrogen-like state. A state with no unpaired electron is spin-restricted. Each method has its own state of each charge, which is the lowest that it found before any correction, except that one with a spread carrier has to be 0.7 eV lower to count, and one with a carrier trapped elsewhere 0.5 eV. Charges that weren't tried can be lower, as the film itself can trap further carriers. A bond is any contact within 0.45 Å of the covalent radii's sum that no third atom bridges at over 80°. But two cations, or two anions, that have two N or O neighbours in common count as bonded only if they share a filled orbital near the gap. Formation energies have the Fermi level at the method's own valence edge, and exchange atoms with solid I₂ and O₂ molecules. They leave out what the glass itself gained, where undoing the defect shows a gain.", "charges_tried": ["+1", "0", "−1"], "sites": 6, "levels": [{"charges": "+1/0", "above_valence_edge_in_hse06_ev": null, "below_conduction_edge_in_hse06_ev": null, "above_valence_edge_by_site_in_hse06_ev": [4.82, 4.94, 4.42, 5.13, null, 4.93], "above_valence_edge_where_all_carriers_are_on_or_beside_the_defect_in_hse06_ev": {"mean": 5.13, "sites": 1}, "above_valence_edge_in_r2scan_ev": null, "notes_on_hse06": ["At 4 of the 6 sites a carrier lies mainly on the film's atoms beyond the defect's first neighbours at charge 0, in a trap that the film has anyway or that the defect made.", "At 1 of the 6 sites there is no value, as our model of point charges can't reliably place the carriers of charge 0."]}, {"charges": "0/−1", "above_valence_edge_in_hse06_ev": null, "below_conduction_edge_in_hse06_ev": null, "above_valence_edge_by_site_in_hse06_ev": [null, 4.6, 5.57, 4.29, null, 5.93], "above_valence_edge_where_all_carriers_are_on_or_beside_the_defect_in_hse06_ev": {"mean": 4.29, "sites": 1}, "above_valence_edge_in_r2scan_ev": null, "notes_on_hse06": ["At 3 of the 6 sites a carrier lies mainly on the film's atoms beyond the defect's first neighbours at charge 0, in a trap that the film has anyway or that the defect made.", "At 1 of the 6 sites there is no value, as our model of point charges can't reliably place the carriers of charge −1.", "At 1 of the 6 sites there is no value, as our model of point charges can't reliably place the carriers of charge 0."]}, {"charges": "+1/−1", "above_valence_edge_in_hse06_ev": null, "below_conduction_edge_in_hse06_ev": null, "above_valence_edge_by_site_in_hse06_ev": [null, 4.77, 4.99, 4.71, 4.3, 5.43], "above_valence_edge_where_all_carriers_are_on_or_beside_the_defect_in_hse06_ev": {"mean": 4.98, "standard_deviation": 0.33, "sites": 4}, "above_valence_edge_in_r2scan_ev": null, "notes_on_hse06": ["At 1 of the 6 sites there is no value, as our model of point charges can't reliably place the carriers of charge −1.", "At 1 of the 6 sites a carrier lies mainly on the film's atoms beyond the defect's first neighbours at charge −1, in a trap that the film has anyway or that the defect made."]}], "vertical_levels": [{"from_charge": "+1", "to_charge": "0", "above_valence_edge_in_hse06_ev": {"mean": 7.07, "standard_deviation": 0.12, "sites": 4}, "below_conduction_edge_in_hse06_ev": {"mean": 0.43, "standard_deviation": 0.13, "sites": 4}, "above_valence_edge_by_site_in_hse06_ev": [7.06, 7.13, 6.9, null, 7.18, null], "notes_on_hse06": ["At 2 of the 6 sites there is no value, as a carrier lay away from the defect, the orbital nearest the gap wasn't the defect's, the changed state wasn't found on it, a calculation failed, or a relaxed state is in doubt. Any mean leaves such sites out."]}, {"from_charge": "0", "to_charge": "+1", "above_valence_edge_in_hse06_ev": {"mean": 2.19, "sites": 1}, "below_conduction_edge_in_hse06_ev": {"mean": 5.28, "sites": 1}, "above_valence_edge_by_site_in_hse06_ev": [null, null, null, 2.19, null, null], "notes_on_hse06": ["At 5 of the 6 sites there is no value, as a carrier lay away from the defect, the orbital nearest the gap wasn't the defect's, the changed state wasn't found on it, a calculation failed, or a relaxed state is in doubt. Any mean leaves such sites out."]}, {"from_charge": "0", "to_charge": "−1", "above_valence_edge_in_hse06_ev": {"mean": 6.95, "sites": 1}, "below_conduction_edge_in_hse06_ev": {"mean": 0.53, "sites": 1}, "above_valence_edge_by_site_in_hse06_ev": [null, null, null, 6.95, null, null], "notes_on_hse06": ["At 5 of the 6 sites there is no value, as a carrier lay away from the defect, the orbital nearest the gap wasn't the defect's, the changed state wasn't found on it, a calculation failed, or a relaxed state is in doubt. Any mean leaves such sites out."]}, {"from_charge": "−1", "to_charge": "0", "above_valence_edge_in_hse06_ev": {"mean": 3.06, "standard_deviation": 0.23, "sites": 4}, "below_conduction_edge_in_hse06_ev": {"mean": 4.43, "standard_deviation": 0.24, "sites": 4}, "above_valence_edge_by_site_in_hse06_ev": [null, 2.91, 2.94, 2.99, null, 3.41], "notes_on_hse06": ["At 2 of the 6 sites there is no value, as a carrier lay away from the defect, the orbital nearest the gap wasn't the defect's, the changed state wasn't found on it, a calculation failed, or a relaxed state is in doubt. Any mean leaves such sites out."]}], "u_by_charge_in_hse06_ev": {"0": {"mean": -0.85, "sites": 1}}, "states_in_hse06": [{"charge": "+1", "sites_where_it_is_the_lowest_of_the_charges_tried_somewhere_in_the_gap": 4, "sites_where_the_lowest_charge_is_unknown_as_one_has_no_energy": 2, "sites_by_unpaired_electrons": {"0": 6}, "bonds_of_the_added_I": {"Si": {"mean_number": 1.7, "mean_length_angstrom": 2.5}}, "formation_energy_in_r2scan_ev": {"mean": 2.58, "standard_deviation": 0.75, "sites": 6}}, {"charge": "0", "sites_by_where_its_carriers_lie": {"some trapped elsewhere in the film": 5, "on or beside the defect": 1}, "sites_where_it_is_the_lowest_of_the_charges_tried_somewhere_in_the_gap": 2, "sites_where_the_lowest_charge_is_unknown_as_one_has_no_energy": 2, "sites_by_unpaired_electrons": {"1": 6}, "sites_by_element_with_most_spin": {"Si": 5, "I": 1}, "the_guests_spin_and_bonds_are_of": "the 1 of these sites with no carrier elsewhere", "spin_on_the_added_I_where_the_state_has_unpaired_electrons": {"mean": 0.18, "sites": 1}, "bonds_of_the_added_I": {"Si": {"mean_number": 1.0, "mean_length_angstrom": 2.45}}, "formation_energy_in_r2scan_ev": null}, {"charge": "−1", "sites_by_where_its_carriers_lie": {"on or beside the defect": 4, "some trapped elsewhere in the film": 2}, "sites_where_it_is_the_lowest_of_the_charges_tried_somewhere_in_the_gap": 4, "sites_where_the_lowest_charge_is_unknown_as_one_has_no_energy": 2, "sites_by_unpaired_electrons": {"0": 6}, "the_guests_spin_and_bonds_are_of": "the 4 of these sites with no carrier elsewhere", "bonds_of_the_added_I": {"Si": {"mean_number": 1.2, "mean_length_angstrom": 2.75}}, "formation_energy_in_r2scan_ev": null}], "film": {"cells": 6, "atoms_in_a_cell": {"O": 72, "Si": 36}, "atoms_of_all_its_cells_by_number_of_bonds_in_r2scan": {"O": {"2": 432}, "Si": {"4": 216}}, "density_in_r2scan_rvv10_g_per_cm3": 2.26, "static_dielectric_constant_in_r2scan": 3.8, "electronic_dielectric_constant_in_r2scan": 2.14, "gap_in_hse06_ev": 7.49, "gap_in_r2scan_ev": 6.37, "cells_found_to_trap_one_hole_stably_with_nothing_added_in_hse06": "2 of 6", "cells_found_to_trap_one_electron_stably_with_nothing_added_in_hse06": "1 of 6"}, "notes_on_the_results": {"warnings": ["HSE06 often shares a hole between two O in silica, as at five of our six sites of Al there, where spin resonance finds it on one."]}, "run_times": ["a batch of r²SCAN relaxations in our DFT code, 107 runs (108 atoms): 15 to 884 s each on 16 vCPUs (AMD EPYC, Intel Xeon).", "a batch of r²SCAN single points in our DFT code, 6 runs (108 atoms): 9 to 12 s each on 16 vCPUs (AMD EPYC).", "a batch of HSE06 relaxations in our DFT code, 31 runs (2 to 108 atoms): 22 to 1,244 s each on 16 vCPUs (AMD EPYC).", "a batch of HSE06 single points in our DFT code, 12 runs (108 atoms): 28 to 515 s each on 16 vCPUs (AMD EPYC)."]}